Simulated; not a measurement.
{"formula": "CdS", "space_group": "P6_3mc", "property": "large polarons", "method": {"name": "r²SCAN+rVV10, by Fröhlich's model and Feynman's solution of it, from the band masses, the Born charges and the vibrations at Γ, with the response to a field in r²SCAN", "program": "dft", "known_error": "In our tests on six simple semiconductors and halides, the electrons' coupling lay within 20% of the value that follows from measurements in five (listed by Devreese, arXiv:cond-mat/0004497) and was half of it in CuCl (whose measured phonon we took from memory), and holes, edges of d or f bands and compounds of Pb, Bi or Po weren't tested."}, "notes": ["Masses are in electron masses, at the polar phonons' energy from each band edge, and α is the Fröhlich coupling. The model leaves out short-range forces, which can trap a carrier whatever its α.", "The remaining notes are on the crystal's structure and ground state.", "A crystal with this formula and space group has been made, but this one began from another, predicted structure, and needn't have the same arrangement of atoms.", "The gap in r²SCAN+rVV10 is typically 20 to 30% too narrow, by our tests."], "values": {"electron_frohlich_coupling": 0.528, "electron_polaron_binding_meV": 20, "electron_polaron_mass_m_e": 0.17, "hole_frohlich_coupling": 1.27, "hole_polaron_binding_meV": 48, "hole_polaron_mass_m_e": 1.4, "mean_longitudinal_polar_phonon_meV": 37}, "structure": {"cell": {"a": 4.139, "c": 20.245}, "sites": [["Cd", "2a", 0, 0, 0], ["Cd", "2b", "1/3", "2/3", 0.1665], ["Cd", "2b", "1/3", "2/3", 0.8332], ["S", "2a", 0, 0, 0.1252], ["S", "2b", "1/3", "2/3", 0.2917], ["S", "2b", "1/3", "2/3", 0.9584]], "relaxed_in": "r²SCAN+rVV10", "starting_structure": "a calculated one from the Alexandria database"}, "ground_state": {"method": "r²SCAN+rVV10", "program": "dft", "energy_above_hull_meV_per_atom": 0, "magnetic_order": "none"}, "notes_on_the_results": {"notes": ["ε∞ is 5.46 and ε₀ is 8.84, and 1/ε∞ − 1/ε₀, as a mean over directions, is 0.0701. The longitudinal polar modes that screen most lie at about 37 meV.", "Electrons, at Γ: the conductivity mass is 0.15, and α uses ⟨√m⟩² = 0.15. Summed over the polar modes, α is 0.53, and with a mean phonon of 37 meV the length √(ħ/2mω) is 25.9 Å. The polaron is bound by 19.6 meV, and its mass is 0.17.", "Holes, at Γ: the conductivity mass is 1.1, and α uses ⟨√m⟩² = 0.89, over 3 bands. Summed over the polar modes, α is 1.27, and with a mean phonon of 37 meV the length √(ħ/2mω) is 10.8 Å. The polaron is bound by 47.7 meV, and its mass is 1.4. By direction and band, the masses run from about 0.14 to 1.7 or more, so one mass stands for them only roughly."]}, "run_times": {"this_property": ["r²SCAN+rVV10 finite-difference Γ-point phonons with their ground state (12 atoms, 98 k-points): 78 s on 16 vCPUs (AMD EPYC).", "r²SCAN DFPT permittivity and Born charges with their ground state (12 atoms, 98 k-points, 200-point k-mesh for the density and further k-points of its own for the field's response): 51 s on 16 vCPUs (AMD EPYC).", "r²SCAN+rVV10 single point with band energies (12 atoms, 72 k-points, bands at 42 k-points): 11 s on 16 vCPUs (AMD EPYC).", "Together these used 37 vCPU-minutes."]}}